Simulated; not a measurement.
{"formula": "Tl4MnIn3S8", "space_group": "R-3m", "property": "relaxed structure and formation energy", "method": {"name": "r²SCAN", "program": "our DFT code", "known_error": "On magnetic metals in our tests, it missed measured formation enthalpies by 0.08 eV per atom and volumes by 2% on average. Its competing phases and elements may have used any of our builds. Put on one zero, their energies agreed within 0.13 meV per atom in nine of ten, but about one magnetic run in fifty ended in another state."}, "notes": ["A learned potential took the relaxation's first steps, and DFT finished it. No distortion of lower symmetry was looked for, except any that an order of spins or orbitals brings, so the crystal may be unstable against one.", "The values with spin–orbit coupling rest on a further run, with no atom moved and the spins started along c. All the others leave it out. In our tests on six compounds, our DFT code and VASP differed by 0.01 eV per atom on average in the coupling's effect on the formation energy.", "The hull is built from a list of measured and predicted phases of these elements, in the same method. Most of those were relaxed by a learned potential and then loosely by DFT, which in a few left the potential's cell as it was.", "In our tests the cohesive energies of 22 transition metals missed by 0.4 eV per atom on average, and a compound carries its elements' errors in proportion.", "Without spin–orbit coupling, which lowers free atoms of Tl, Pb, Bi and Po, the cohesive energy is too high.", "The states at the Fermi level are averaged over about 0.1 eV.", "A label such as Tl1 counts that element's sites, in the structure's order.", "Our list of phases has no other structure of this formula, so none was compared.", "Without a U, r²SCAN can turn an insulating sulfide or selenide with moments into a metal, as r²SCAN did GaV₄S₈ in our tests, though most such metals had no gap in HSE06 either.", "r²SCAN can give a metal moments that are too large, or that the real one lacks, and can choose the wrong order."], "values": {"formation_energy_eV_per_atom": -0.688, "energy_above_hull_meV_per_atom": 26, "cohesive_energy_eV_per_atom": 3.34, "band_gap_eV": 0.0, "states_at_fermi_level_per_eV_per_atom": 0.21, "unenhanced_sommerfeld_coefficient_mJ_per_K2_per_mol_of_atoms": 0.5, "density_g_per_cm3": 6.52, "volume_Å3_per_atom": 23.46, "magnetic_order": "ferromagnetic", "kind_of_order_is_decided_in_this_method": true, "net_moment_μB_per_formula_unit": 4.09, "formation_energy_with_spin_orbit_eV_per_atom": -0.652, "band_gap_with_spin_orbit_eV": 0.0, "states_at_fermi_level_with_spin_orbit_per_eV_per_atom": 0.21, "dimensions_of_bonding": 3, "is_polar": false, "nearest_neighbours_Å": {"Mn–S": 2.56, "In–S": 2.64, "Tl–S": 3.16}, "neighbours": {"Tl1": "6 S at 3.23 Å [TlS₆ octahedron, angles 75 to 105°]", "Tl2": "6 S at 3.16 Å", "Mn": "6 S at 2.56 Å [MnS₆ octahedron, angles 87 to 93°]", "In": "6 S (2 at 2.64 and 4 at 2.65 Å) [InS₆ octahedron, angles 84 to 96°]", "S1": "3 In at 2.64 Å and 3 Tl at 3.16 Å", "S2": "1 Mn at 2.56 Å, 2 In at 2.65 Å and 3 Tl (2 at 3.16 and 1 at 3.23 Å)"}, "shortest_distances_of_other_pairs_Å": {"Tl–Tl": 3.84, "Mn–In": 3.84, "In–In": 3.84}, "lowest_mixture_of_other_formulas": [{"formula": "TlInS2", "space_group": "P6_3/mmc", "share_of_atoms": 0.625, "formation_energy_eV_per_atom": -0.702, "structure_is_from": "the Materials Project"}, {"formula": "Tl3InS3", "space_group": "P2_1/m", "share_of_atoms": 0.219, "formation_energy_eV_per_atom": -0.599, "structure_is_by_analogy": true}, {"formula": "MnS2", "space_group": "P-3m1", "share_of_atoms": 0.094, "formation_energy_eV_per_atom": -0.782, "structure_is_by_analogy": true}, {"formula": "MnS", "space_group": "F-43m", "share_of_atoms": 0.062, "formation_energy_eV_per_atom": -1.12, "structure_is_from": "the Materials Project"}], "energy_above_that_mixture_meV_per_atom": 26}, "structure": {"cell": {"a": 7.672, "c": 22.09}, "sites": [["Tl", "3a", 0, 0, 0], ["Tl", "9e", 0.5, 0, 0], ["Mn", "3b", 0, 0, 0.5], ["In", "9d", 0.5, 0, 0.5], ["S", "6c", 0, 0, 0.2314], ["S", "18h", 0.1617, 0.8383, 0.5633]], "relaxed_in": "r²SCAN", "before_relaxation": {"source": "a calculated one from the Alexandria database", "space_group": "R-3m", "cell": {"a": 7.705, "c": 22.251}, "sites": [["Tl", "3a", 0, 0, 0], ["Tl", "9e", 0.5, 0, 0], ["Mn", "3b", 0, 0, 0.5], ["In", "9d", 0.5, 0, 0.5], ["S", "6c", 0, 0, 0.2314], ["S", "18h", 0.159, 0.841, 0.5627]]}}, "notes_on_the_results": {"notes": ["Through its 6 S, Tl1 shares edges with 6 Tl and 6 In, and corners with 6 Mn. Through its 6 S, Tl2 shares edges with 6 Tl, 2 Mn and 4 In, and corners with 6 In. Through its 6 S, Mn shares edges with 6 Tl and 6 In, and corners with 6 Tl. Through its 6 S, In shares edges with 6 Tl, 2 Mn and 4 In, and corners with 6 Tl.", "The formation energy is relative to hcp Tl, antiferromagnetic δ-Mn (lower in r²SCAN than its usual form), tetragonal In and orthorhombic S₈.", "The MnS in the mixture lies 45 meV per atom below its usual form, which is in space group Fm-3m (COD 9008675).", "Its Fermi level lies about 0.4 eV below a gap of about 0.4 eV, with 1 hole between them for every 16 atoms."]}, "run_times": {"relaxation_and_ground_state": ["The learned potential PET-OMat, first guess at the structure, which DFT may not use (16 atoms): 5 s on 4 vCPUs (AMD EPYC).", "Our DFT code, r²SCAN single point, 2 runs (16 atoms, spin-polarised): 11 s (25 k-points) and 12 s (4×4×4 k-mesh, light settings) on 4 vCPUs (Intel Xeon).", "Our DFT code, r²SCAN single point, 9 runs (spin-polarised, light settings): from 4 s (16 atoms, 4×4×4 k-mesh) to 58 s (64 atoms, 64 k-points) on 16 vCPUs, summing to 2.6 min.", "Our DFT code, r²SCAN relaxation, 4 runs (spin-polarised): from 13 s (16 atoms, 100 k-points, 6 steps) to 3.3 min (32 atoms, 350 k-points, 4 steps) on 16 vCPUs, summing to 4.5 min.", "Our DFT code, r²SCAN single point with band energies, 2 runs (16 atoms, 700 k-points, spin-polarised): 24 s (bands at 17 k-points) and 30 s (bands at 90 k-points) on 16 vCPUs (Intel Xeon).", "Our DFT code, r²SCAN single point with density of states (16 atoms, 4×4×4 k-mesh, 8×8×8 k-mesh for the density of states, spin-polarised): 21 s on 16 vCPUs (Intel Xeon).", "Our DFT code, r²SCAN+SOC single point with density of states (16 atoms, 4×4×4 k-mesh, 8×8×8 k-mesh for the density of states): 24 s on 16 vCPUs (AMD EPYC).", "Together these used 2.4 vCPU-hours."]}}